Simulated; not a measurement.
{"formula": "SrLaPSe", "space_group": "R3m", "property": "second-order optical susceptibility", "method": {"name": "r²SCAN perturbation theory to third order, for the electrons at low frequency with the ions held, on the structure from r²SCAN+rVV10", "program": "The DFT code, with our own scripts for the figures over directions", "known_error": "In our tests on CdTe, ZnGeP₂, GaAs and ZnO, whose gaps in r²SCAN are under 1.5 eV, the largest entries were 1.2, 1.2, 1.35 and 3.2 times those measured with infrared light (ZnO's by Zu et al., arXiv:2304.14532), and a smaller entry was far rougher."}, "notes": ["The response has local fields but no excitons, and keeps r²SCAN's own gap, which is about 1.3 eV on its k-mesh, though a mesh can miss the band edges.", "d is half of χ⁽²⁾, in Voigt's notation with x along a and z along c. Symmetry, and Kleinman's at low frequency, gives the entries that aren't listed, and all change sign in the inverted crystal.", "A powder's d is Kurtz and Perry's root mean square over orientations, which ignores phase matching. The largest d is a size, without its sign.", "The remaining notes are on the crystal's structure and ground state.", "The gap in r²SCAN+rVV10 is typically 20 to 30% too narrow, by our tests."], "values": {"powder_d_pm_per_V": 9.81, "largest_d_with_pump_and_harmonic_polarised_alike_pm_per_V": 13.7, "light_polarised_for_that_d": "at θ = 59° from z and φ = 30° from x", "d_pm_per_V": {"d22": 7.55, "d31": -7.07, "d33": -6.96}, "refractive_indices_for_light_polarised": {"across c": 2.769, "along c": 2.596}, "miller_ratio_pm_per_V": 0.038}, "structure": {"cell": {"a": 4.346, "c": 21.43}, "sites": [["Sr", "3a", 0, 0, 0], ["La", "3a", 0, 0, 0.4901], ["P", "3a", 0, 0, 0.7523], ["Se", "3a", 0, 0, 0.2444]], "relaxed_in": "r²SCAN+rVV10", "starting_structure": "a calculated one from the Alexandria database"}, "ground_state": {"method": "r²SCAN+rVV10", "program": "dft", "energy_above_hull_meV_per_atom": 65, "magnetic_order": "none"}, "notes_on_the_results": {"notes": ["Miller's ratio is the powder's d over the cube of the mean linear susceptibility. The run bounds its own numerical error at 0.03 pm/V in an entry of d."]}, "run_times": {"this_property": ["r²SCAN DFPT Raman tensors and χ⁽²⁾ with their ground state (4 atoms, 6×6×6 k-mesh, 12×12×12 k-mesh for the density and further k-points of its own for the field's response): 1.7 min on 16 vCPUs (Intel Xeon)."]}}